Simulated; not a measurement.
{"formula": "YRh2", "space_group": "Fd-3m", "property": "electric field gradients and quadrupole couplings", "method": {"name": "r²SCAN", "program": "dft", "known_error": "In our tests on 74 crystals, 83 quadrupole couplings of various elements lay typically 10% from the measured ones, and within 25% four times in five, though small ones can be far off."}, "notes": ["The gradients are for atoms at rest. Vzz is the tensor's principal value of largest size."], "values": {"sites": {"Y": {"Vzz_1e21_V_per_m2": 0.0}, "Rh": {"Vzz_1e21_V_per_m2": -5.54, "asymmetry": 0.0, "Vzz_axis": "along ⟨111⟩"}}}, "structure": {"origin_choice": 2, "cell": {"a": 7.499}, "sites": [["Y", "8a", 0.125, 0.125, 0.125], ["Rh", "16d", 0.5, 0.5, 0.5]], "relaxed_in": "r²SCAN", "starting_structure": "a measured one from the Crystallography Open Database"}, "ground_state": {"method": "r²SCAN", "program": "dft", "energy_above_hull_meV_per_atom": 0, "magnetic_order": "none"}, "notes_on_the_results": {"notes": ["By Löwdin's projections, Rh's d orbitals hold 8.32 electrons, and dxy + dx²−y² − (dxz + dyz)/2 − dz² is +0.19, with z along the axis of Vzz. These counts move charge from anions to cations, so they compare only between sites with like neighbours, and to about 0.03 electron. A positive imbalance makes Vzz more positive, but uneven p orbitals, which aren't counted, often outweigh it."]}, "run_times": {"this_property": ["r²SCAN single point with electric field gradients, 2 runs (6 atoms): 4 s (12×12×12 k-mesh) and 7 s (16×16×16 k-mesh) on 4 vCPUs (AMD EPYC).", "r²SCAN single point (6 atoms, 1,024 k-points): 5 s on 4 vCPUs (AMD EPYC).", "Together these used 64 vCPU-seconds."]}}